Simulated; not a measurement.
{"formula": "KNbO3", "space_group": "Pm-3m", "property": "relaxed structure and formation energy", "method": {"name": "r²SCAN", "program": "dft", "known_error": "On oxides and halides in our tests, it missed measured formation enthalpies by 0.07 eV per atom and volumes by 1% on average. Its competing phases and elements may have used any of our builds. Put on one zero, their energies agreed within 0.13 meV per atom in nine of ten, but about one magnetic run in fifty ended in another state."}, "notes": ["A learned potential took the relaxation's first steps, and DFT finished it. No distortion of lower symmetry was looked for, except any that an order of spins or orbitals brings, so the crystal may be unstable against one.", "The hull is built from a list of measured and predicted phases of these elements, in the same method. Most of those were relaxed by a learned potential and then loosely by DFT, which in a few left the potential's cell as it was.", "In our tests the cohesive energies of 22 transition metals missed by 0.4 eV per atom on average, and a compound carries its elements' errors in proportion.", "The formation energy is relative to bcc K, bcc Nb and O₂ molecules.", "The gap in r²SCAN is typically 20 to 30% too narrow, by our tests."], "structure": {"cell": {"a": 3.996}, "sites": [["K", "1a", 0, 0, 0], ["Nb", "1b", 0.5, 0.5, 0.5], ["O", "3c", 0, 0.5, 0.5]], "relaxed_in": "r²SCAN", "before_relaxation": {"source": "a calculated one from the Materials Project", "space_group": "Pm-3m", "cell": {"a": 4.029}, "sites": [["K", "1a", 0, 0, 0], ["Nb", "1b", 0.5, 0.5, 0.5], ["O", "3c", 0, 0.5, 0.5]]}}, "values": {"formation_energy_eV_per_atom": -2.768, "energy_above_hull_meV_per_atom": 9, "cohesive_energy_eV_per_atom": 5.93, "band_gap_eV": 1.94, "gap_is_direct": false, "least_direct_gap_eV": 2.63, "density_g_per_cm3": 4.68, "volume_Å3_per_atom": 12.76, "magnetic_order": "none", "dimensions_of_bonding": 3, "is_polar": false, "nearest_neighbours_Å": {"Nb–O": 2.0, "K–O": 2.83}, "neighbours": {"K": "12 O at 2.83 Å [KO₁₂ cuboctahedron]", "Nb": "6 O at 2.00 Å [NbO₆ octahedron]", "O": "2 Nb at 2.00 Å (180° apart) and 4 K at 2.83 Å"}, "shortest_distances_of_other_pairs_Å": {"K–Nb": 3.46, "K–K": 4.0, "Nb–Nb": 4.0}, "lowest_mixture_of_other_formulas": [{"formula": "K4Nb6O17", "space_group": "Pnma", "share_of_atoms": 0.771, "formation_energy_eV_per_atom": -2.807, "structure_is_from": "the Materials Project"}, {"formula": "K3NbO4", "space_group": "P-1", "share_of_atoms": 0.229, "formation_energy_eV_per_atom": -2.393, "structure_is_by_analogy": true}], "energy_above_that_mixture_meV_per_atom": -55}, "measured": ["Measured at an unlisted temperature, in space group Amm2: a = 3.971 Å, b = 5.697 Å and c = 5.720 Å (Katz and Megaw, Acta Crystallographica, 1967; COD 2310011). The relaxed volume is 1.4% smaller. The relaxed crystal is more symmetric than the measured one: its cell's shape differs by strains of up to 1.1%, and its atoms are displaced by up to 0.12 Å.", "The measured electronic permittivity is 4.69 (quoted by Wang et al., arXiv:cond-mat/9610124, 1996).", "The measured enthalpy of formation is −2.769 eV per atom, at 298 K, by oxide melt solution calorimetry, for the crystal whose published structure has space group Amm2 (Sahu et al., Journal of Materials Chemistry C, 2015).", "The measured bulk modulus is 142 GPa, by x-ray diffraction, for the crystal whose published structure has space group Amm2 (quoted by Errandonea and Moya, arXiv:cond-mat/9707309, 1997).", "The measured highest Raman-active phonon that isn't an LO mode is about 602 cm⁻¹, at room temperature, by Raman scattering, on a polycrystal, for the crystal whose published structure has space group Amm2 (Zhang et al., Nanomaterials, 2021).", "The measured spontaneous polarisation is 41 μC/cm², along c, by the Camlibel pulse method, on a single-domain crystal, for the crystal whose published structure has space group Amm2 (Günter, Journal of Applied Physics, 1977). In this crystal's measurements, a, b and c should be those of about 3.97, 5.70 and 5.72 Å. They haven't been renamed to suit the calculated cell, which may name its axes otherwise, as may the papers.", "The measured piezoelectric coefficient d₃₃ is 29.3 pC/N, along c, for the crystal whose published structure has space group Amm2 (quoted by Bichurin et al., Materials, 2011). In this crystal's measurements, a, b and c should be those of about 3.97, 5.70 and 5.72 Å. They haven't been renamed to suit the calculated cell, which may name its axes otherwise, as may the papers.", "The measured quadrupole coupling of its Nb atoms is 23.1 MHz, for ⁹³Nb, for the crystal whose published structure has space group Amm2 (quoted by Lynch, thesis, 2017).", "The measured asymmetry of the field gradient of its Nb atoms is 0.8, for the crystal whose published structure has space group Amm2 (quoted by Lynch, thesis, 2017).", "A measured enthalpy of formation is usually for about 298 K, and from the elements in their standard states. It includes zero-point motion and the heat that the compound and its elements take up from 0 K, which a calculated formation energy leaves out.", "Measured: density 4.634 g/cm³ (cubic perovskite, calculated from crystal structure).", "Measured on KNbO3 (orthorhombic perovskite, Amm2): formation enthalpy -1336 kJ/mol (powder, 298 K, oxide melt solution calorimetry with thermochemical cycle).", "Measured on KNbO3 (P4mm): volume 12.98 Å³/atom (diffraction)."], "notes_on_the_results": {"notes": ["Through its 6 O, Nb shares corners with 6 Nb (Nb–O–Nb 180°). That count leaves out K.", "The crystal lies 9 meV per atom above another structure of this formula, a measured one (COD 2310011) in space group Amm2. That structure has a formation energy of −2.777 eV per atom and 13.0 Å³ per atom, and is listed with 5 atoms in its primitive cell. On its own mesh of k-points, that structure's gap is 2.5 eV in r²SCAN.", "No moments survive from a start with parallel spins.", "The band gap is indirect, from R to Γ. The least direct gap lies at Γ."]}, "run_times": {"relaxation_and_ground_state": ["The learned potential PET-MAD, first guess at the structure, which DFT may not use (5 atoms): 16 s on 4 vCPUs (AMD EPYC).", "r²SCAN single point, 2 runs (5 atoms): 5 s (686 k-points) and 6 s (128 k-points, spin-polarised) on 4 vCPUs (AMD EPYC).", "r²SCAN relaxation (5 atoms, 128 k-points, 5 steps): 7 s on 4 vCPUs (AMD EPYC).", "r²SCAN single point with band energies, 2 runs (5 atoms, 128 k-points): 5 s (bands at 44 k-points) and 5 s (bands at 4 k-points) on 4 vCPUs (AMD EPYC).", "Together these used 2.9 vCPU-minutes."]}}